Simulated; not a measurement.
{"formula": "SrYCoO4", "space_group": "C2", "property": "spin–orbit splittings at the band edges", "method": {"name": "r²SCAN with spin–orbit coupling", "program": "dft", "known_error": "In our tests on 11 semiconductors with no atom heavier than tellurium, r²SCAN's split-off energies were typically 5% under the measured ones (in Carrier and Wei, arXiv:cond-mat/0403409), while its gaps are usually too narrow, and its spin splittings have had only one test against measurement (Sakano et al., arXiv:1205.3005)."}, "notes": ["The bands, and so the gap, were made self-consistent with spin–orbit coupling, with no atom moved.", "Coordinates of k are in the reciprocal axes of the conventional cell.", "The remaining notes are on the crystal's structure and ground state.", "In a compound of low-spin Fe, Co or Ni without moments, the gap in r²SCAN+U can be too wide as well as too narrow."], "caution": "Some of these results are doubtful; see the notes after them.", "structure": {"cell": {"a": 5.274, "b": 11.897, "c": 5.315, "beta": 90.08}, "sites": [["Sr", "4c", 0.2495, 0, 0.2528], ["Y", "4c", 0.2426, 0.7801, 0.7665], ["Co", "4c", 0.2496, 0.1403, 0.7488], ["O", "2a", 0, 0.1497, 0], ["O", "2a", 0, 0.643, 0], ["O", "2b", 0, 0.1671, 0.5], ["O", "2b", 0, 0.6615, 0.5], ["O", "4c", 0.2376, 0.8019, 0.2157], ["O", "4c", 0.2473, 0.9698, 0.7356]], "relaxed_in": "r²SCAN+U (U = 2.3 eV on Co)", "starting_structure": "a calculated one from the Materials Project"}, "values": {"r²SCAN_gap_without_the_coupling_eV": 0.64, "r²SCAN_gap_with_the_coupling_eV": 0.63, "valence_top_at": "near k = (0.01, 0.47, 0.02)", "conduction_bottom_at": "Γ", "valence_spin_splitting_meV": 4, "conduction_spin_splitting_meV": 0, "conduction_spin_splitting_coefficient_α_eV_Å": 0.05}, "ground_state": {"method": "r²SCAN+U", "program": "dft", "energy_above_hull_meV_per_atom": 52, "magnetic_order": "none"}, "notes_on_the_results": {"notes": ["r²SCAN's gap with the coupling, 0.63 eV, is well under HSE06's with spin–orbit coupling, 3.01, which can make the spin splittings many times too large.", "Without the coupling, neither edge is a threefold level that lies clear of the other bands, so no split-off energy is given.", "Spins at the valence edge: the band's two branches lie 3.9 meV apart. The edge is a valley away from the k-points at which time reversal makes them meet, so it has no linear coefficient. Of such points the band comes nearest to the edge at Γ, 17 meV lower, near which its branches part by 2αk, with α of 0.08 eV Å roughly along [1 0 2], 0.05 roughly along [2 0 −1], and next to nothing at right angles to both.", "Spins at the conduction edge: the band's two branches lie within 1 meV of each other. Near Γ they part by 2αk, with a linear coefficient α of 0.05 eV Å across [0 1 0] and next to nothing along it. The spins circle round the point at right angles to k, in Rashba's pattern. Their component along any one axis makes up at most 56% of their squared length, with each direction of k weighted by its splitting squared. Rashba's pattern makes up 100% of the spins' squared length, with the same weights.", "The remaining notes are on the crystal's structure and ground state.", "The crystal's relaxation began in space group P1 with 28 atoms in the primitive cell, and ended within 0.03 Å of the higher symmetry of space group C2."]}, "run_times": {"this_property": ["r²SCAN single point, 2 runs: 50 s (28 atoms, 30 k-points) and 59 s (14 atoms, 240 k-points) on 4 vCPUs (Intel Xeon).", "r²SCAN single point (28 atoms, 128 k-points): 32 s on 16 vCPUs (Intel Xeon).", "r²SCAN single point with band energies (14 atoms, 144 k-points, bands at 235 k-points): 22 s on 16 vCPUs (Intel Xeon).", "r²SCAN single point with band energies (14 atoms, 144 k-points, bands at 16 k-points): 41 s on 4 vCPUs (Intel Xeon).", "r²SCAN+SOC single point with band energies (14 atoms, 90 k-points, with a search for the band edges over many further k-points): 48 s on 16 vCPUs (Intel Xeon).", "Together these used 37 vCPU-minutes."]}}